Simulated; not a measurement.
{"material": "amorphous C₄₅N₂₆Si₂₁H₈ at 2.887 g/cm³", "family": "covalent amorphous films", "design": {"base": "C", "second": "H", "second_percent": 8, "third": "Si", "third_percent": 21, "fourth": "N", "fourth_percent": 26, "packing": 94}, "nominal_atomic_percent": {"C": 45.0, "H": 8.0, "N": 26.0, "Si": 21.0}, "method": "One cell of this glass, which learned potentials quenched from the melt and DFT then relaxed. One cell's values scatter about the glass's. Springs hindered gas molecules from forming while it was hot, and where there is Si they also hinder any O from bonding to C or H. The density is an input. So fast a quench leaves far more dangling bonds than a real film has, and the composition may really crystallise or unmix. VASP then calculated the cells in r²SCAN+rVV10 at one k-point, without spin. A cell counts as relaxed if no force is over 0.15 eV/Å. A learned potential proposes how the ions follow a strain or a field, and directions in which it slides are pinned. That can leave one cell's modulus a fifth too high. The moduli are Voigt's averages, an upper bound. Neighbours are counted within 0.4 Å of the sum of their covalent radii but not across four-membered rings, and their means are over the atoms other than hydrogen. The mean bond length averages each kind of bond's median, and leaves out bonds to hydrogen. The formation energy is from the elements' crystals and molecules, whose runs had their own cutoff and k-meshes, with no correction. The electrons' responses are plain r²SCAN's. The spectrum is of independent electrons on a finer mesh, with the empty bands raised by HSE06's shift. The index is at 633 nm, from ε∞ in a finite field, with that spectrum's dispersion. A defect's absorption can pull a cell's index below √ε∞.", "check_against_measurements": {"summary": "Against measurements on deposited films, at their measured densities, this method's mean error, and its root-mean-square error in a change, were: Young's modulus 15% high and 31% (9 cases, and 4 with no value); index 31% high and 76% (10 cases, and 7 with no value); dielectric constant κ 4% low and 23% (13 cases, and 1 with no value). Over amorphous materials of all sorts, they were 1% high and 2% for 50 bond lengths, and 1% high and 13% for 53 coordination numbers. The index did no better than predicting no change. No formation energy or thermal conductivity was compared.", "properties": {"Young's modulus": {"bar": "missed, with an error in a change of 31%, against a bar of 22% and 143% for predicting no change", "least_change_taken_as_resolved": "37%"}, "dielectric constant κ": {"bar": "missed, with an error in a change of 23%, against a bar of 15% and 40% for predicting no change", "least_change_taken_as_resolved": "27%"}, "mean bond length": {"bar": "missed, with an error in a change of 2.7% among films, against a bar of 2% and 22% for predicting no change", "least_change_taken_as_resolved": "4%"}, "mean coordination number": {"bar": "missed, with an error in a change of 13% (15% among films), against a bar of 10% and 69% for predicting no change", "least_change_taken_as_resolved": "17%"}}, "failed": {"refractive index": "an error in a change of 76%, against a bar of 3.5% and 18% for predicting no change"}}, "caution": "Some of these results are doubtful; see the notes after them.", "atoms_in_the_cell": {"C": 47, "H": 8, "N": 28, "Si": 22}, "density_g_per_cm3": 2.887, "youngs_modulus_gpa": 308.882, "mean_coordination": 3.34, "mean_bond_length_angstrom": 1.622, "formation_energy_ev_per_atom": -0.229, "pressure_gpa": 8.395, "bulk_modulus_gpa": 213.06, "shear_modulus_gpa": 122.73, "failures": [], "structure_from_the_learned_potential": {"cubic_cell_side_angstrom": 9.692, "positions_angstrom": {"C": [[5.02, 6.143, 3.383], [1.455, 6.848, 4.25], [1.853, 2.444, 1.528], [5.673, 1.16, 2.161], [0.848, 3.384, 1.973], [7.571, 5.195, 2.777], [7.436, 6.238, 3.78], [9.265, 9.235, 4.821], [6.161, 6.912, 3.517], [0.178, 5.2, 3.257], [6.673, 7.791, 6.531], [1.267, 4.436, 2.85], [8.163, 1.424, 2.351], [0.679, 8.663, 5.755], [2.915, 2.35, 2.426], [2.582, 0.51, 3.981], [3.77, 8.123, 3.75], [1.655, 8.102, 4.801], [4.841, 8.85, 3.257], [7.326, 8.946, 2.974], [8.635, 7.092, 3.949], [8.006, 2.649, 1.81], [5.13, 4.842, 2.701], [6.682, 3.25, 1.911], [2.7, 8.847, 4.276], [8.466, 8.472, 3.983], [2.523, 4.664, 3.292], [5.626, 2.602, 2.446], [7.306, 8.906, 6.827], [7.262, 5.565, 5.183], [6.47, 4.707, 1.986], [7.002, 0.727, 2.966], [3.386, 1.05, 2.963], [0.164, 6.396, 3.968], [4.593, 0.43, 2.768], [7.479, 6.544, 6.318], [6.094, 8.246, 3.323], [8.524, 6.193, 7.115], [8.784, 4.661, 2.624], [3.293, 3.394, 3.458], [4.862, 3.503, 3.441], [9.159, 3.511, 1.857], [2.633, 5.981, 3.974], [7.805, 0.396, 7.065], [5.202, 7.89, 6.953], [3.833, 6.747, 3.709], [4.428, 8.995, 6.793]], "H": [[4.349, 4.808, 1.935], [5.842, 0.482, 4.617], [6.212, 5.306, 5.173], [1.137, 9.572, 6.159], [4.772, 0.064, 6.109], [2.627, 9.3, 1.829], [1.389, 5.453, 0.977], [3.633, 5.813, 0.668]], "N": [[1.258, 6.179, 0.28], [3.736, 6.816, 0.764], [1.677, 1.376, 4.632], [0.158, 0.806, 9.519], [8.94, 4.809, 7.077], [3.461, 4.111, 8.308], [2.69, 1.351, 8.375], [9.08, 8.051, 0.91], [1.985, 6.078, 7.035], [9.459, 0.86, 2.533], [4.456, 9.221, 9.558], [1.842, 8.772, 1.477], [2.01, 8.316, 8.487], [6.494, 7.181, 0.458], [4.065, 2.295, 6.089], [4.786, 6.956, 7.958], [1.861, 3.906, 5.974], [6.687, 3.093, 6.314], [9.229, 7.062, 7.972], [6.071, 4.701, 8.592], [5.334, 1.996, 8.667], [8.84, 2.505, 5.067], [8.005, 2.658, 8.678], [0.91, 3.438, 8.696], [6.618, 1.088, 4.371], [8.446, 5.249, 0.007], [7.176, 0.133, 0.079], [4.513, 4.992, 6.016]], "Si": [[8.221, 4.029, 5.706], [1.052, 7.528, 7.273], [4.68, 5.263, 7.732], [1.863, 4.419, 7.664], [1.448, 1.942, 9.441], [0.042, 1.222, 4.23], [2.634, 2.668, 5.162], [6.492, 3.114, 8.139], [5.157, 3.455, 5.387], [4.941, 7.58, 9.562], [7.471, 8.455, 1.092], [2.808, 5.356, 5.718], [2.251, 7.544, 0.355], [3.868, 2.458, 7.862], [7.524, 1.575, 5.693], [9.375, 6.667, 9.642], [6.794, 5.477, 0.289], [9.026, 4.012, 8.648], [3.295, 9.41, 8.212], [8.318, 0.951, 8.782], [5.595, 0.778, 0.218], [0.335, 9.485, 1.255]]}}, "structure_relaxed_by_dft": {"cubic_cell_side_angstrom": 9.692, "positions_angstrom": {"C": [[5.018, 6.149, 3.423], [1.417, 6.887, 4.202], [1.849, 2.474, 1.553], [5.698, 1.154, 2.145], [0.829, 3.369, 2.09], [7.567, 5.224, 2.772], [7.429, 6.247, 3.801], [9.282, 9.223, 4.801], [6.159, 6.926, 3.58], [0.063, 4.98, 3.689], [6.697, 7.77, 6.543], [1.216, 4.353, 3.056], [8.159, 1.448, 2.306], [0.673, 8.679, 5.77], [2.912, 2.367, 2.442], [2.588, 0.528, 3.956], [3.77, 8.143, 3.754], [1.605, 8.147, 4.749], [4.85, 8.865, 3.268], [7.329, 8.957, 2.955], [8.639, 7.098, 3.914], [7.997, 2.669, 1.755], [5.127, 4.854, 2.706], [6.672, 3.281, 1.88], [2.692, 8.879, 4.248], [8.48, 8.486, 3.949], [2.487, 4.672, 3.326], [5.634, 2.616, 2.416], [7.306, 8.928, 6.767], [7.375, 5.505, 5.178], [6.462, 4.732, 1.966], [6.998, 0.746, 2.94], [3.414, 1.073, 2.952], [0.134, 6.406, 4.015], [4.609, 0.448, 2.763], [7.488, 6.493, 6.332], [6.098, 8.26, 3.351], [8.551, 6.187, 7.119], [8.736, 4.621, 2.738], [3.299, 3.41, 3.459], [4.859, 3.501, 3.405], [9.148, 3.525, 1.918], [2.623, 6.001, 4.008], [7.827, 0.414, 7.006], [5.233, 7.873, 6.967], [3.828, 6.762, 3.714], [4.456, 8.982, 6.796]], "H": [[4.325, 4.868, 1.961], [5.906, 0.531, 4.631], [6.397, 5.054, 5.15], [1.128, 9.593, 6.18], [4.779, 0.062, 6.109], [2.635, 9.323, 1.803], [1.372, 5.468, 1.051], [3.629, 5.785, 0.639]], "N": [[1.246, 6.158, 0.314], [3.733, 6.791, 0.749], [1.664, 1.388, 4.581], [0.139, 0.799, 9.509], [9.099, 4.839, 7.025], [3.419, 4.113, 8.279], [2.658, 1.333, 8.39], [9.082, 8.045, 0.898], [1.986, 6.101, 7.027], [9.44, 0.889, 2.504], [4.446, 9.204, 9.566], [1.844, 8.787, 1.471], [2.01, 8.304, 8.499], [6.496, 7.17, 0.442], [3.98, 2.274, 6.104], [4.783, 6.941, 7.95], [1.813, 3.922, 5.963], [6.512, 2.982, 6.379], [9.231, 7.069, 7.982], [6.031, 4.67, 8.592], [5.279, 1.993, 8.704], [8.892, 2.525, 5.064], [7.977, 2.639, 8.66], [0.885, 3.425, 8.704], [6.668, 1.143, 4.347], [8.43, 5.216, 9.658], [7.153, 0.117, 0.043], [4.509, 4.971, 6.0]], "Si": [[8.904, 4.271, 5.317], [1.045, 7.541, 7.276], [4.665, 5.242, 7.714], [1.797, 4.443, 7.662], [1.421, 1.939, 9.446], [0.025, 1.23, 4.213], [2.598, 2.671, 5.164], [6.457, 3.079, 8.107], [5.135, 3.4, 5.405], [4.941, 7.565, 9.558], [7.467, 8.449, 1.067], [2.817, 5.365, 5.724], [2.245, 7.53, 0.372], [3.826, 2.452, 7.87], [7.504, 1.73, 5.707], [9.361, 6.64, 9.651], [6.776, 5.457, 0.26], [8.995, 3.993, 8.572], [3.288, 9.401, 8.228], [8.304, 0.929, 8.746], [5.58, 0.777, 0.208], [0.326, 9.485, 1.248]]}}, "notes_on_the_results": {"known_limit": "A later test found that the cells of amorphous C₄₅N₂₆Si₂₁H₈ at 2.887 g/cm³ (a packing of 94) have partly unmixed. On average, C is 71% of the atoms in a cell's richer half and 15% in the other, where a random mix would give about 53% and 37%. The means over the cells may therefore depend on their size, and needn't be a uniform film's. "}, "run_times": ["melt and quenches on learned NEPs in LAMMPS, and an anneal on PET-MAD-S 1.6, 6 runs (105 to 107 atoms): 4,920 to 5,346 s each on 4 vCPUs (AMD EPYC).", "r²SCAN+rVV10 relaxation in VASP, 5 runs (105 to 107 atoms): 411 to 790 s each on 16 vCPUs (AMD EPYC).", "r²SCAN response to a field in VASP, with no result, 2 runs: 41 to 53 s each on 16 vCPUs (AMD EPYC).", "r²SCAN+rVV10 elastic constants in VASP, 5 runs (105 to 107 atoms): 424 to 834 s each on 16 vCPUs (AMD EPYC, Intel Xeon).", "HSE06 levels in VASP, 3 runs (106 to 107 atoms): 57 to 464 s each on 16 vCPUs (AMD EPYC, Intel Xeon).", "r²SCAN optical spectrum in VASP, 3 runs (106 to 107 atoms): 314 to 411 s each on 16 vCPUs (AMD EPYC).", "r²SCAN response to a field in VASP (107 atoms): 775 s on 16 vCPUs (Intel Xeon).", "r²SCAN+rVV10 force constants in VASP (107 atoms): 541 s on 16 vCPUs (AMD EPYC)."]}